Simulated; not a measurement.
{"formula": "Hf2I3Br3", "space_group": "P-62m", "property": "electric field gradients and quadrupole couplings", "method": {"name": "r²SCAN+rVV10", "program": "dft", "known_error": "In our tests on 74 crystals, 83 quadrupole couplings of various elements lay typically 10% from the measured ones, and within 25% four times in five, though small ones can be far off."}, "notes": ["The gradients are for atoms at rest. Vzz is the tensor's principal value of largest size. A coupling is the size of eQVzz/h, for the isotope's tabulated quadrupole moment Q (Stone, IAEA, INDC(NDS)-0833, 2021).", "Spin–orbit coupling is left out, which can move the gradients at and beside Hf and I. In our tests it moved some heavy elements' by next to nothing, and Bi's in Bi₂Se₃ by over half."], "caution": "Some of these results are doubtful; see the notes after them.", "values": {"sites": {"Hf": {"Vzz_1e21_V_per_m2": -29.8, "asymmetry": 0.0, "isotope": "177Hf", "quadrupole_coupling_size_MHz": 2427, "highest_NQR_line_MHz": 520}, "I": {"Vzz_1e21_V_per_m2": 15.7, "asymmetry": 0.9, "isotope": "127I", "quadrupole_coupling_size_MHz": 261, "highest_NQR_line_MHz": 70.2}, "Br": {"Vzz_1e21_V_per_m2": -13.9, "asymmetry": 0.47, "Vzz_axis": "at right angles to c", "isotope": "79Br", "quadrupole_coupling_size_MHz": 104, "highest_NQR_line_MHz": 53.6}}}, "structure": {"cell": {"a": 7.158, "c": 6.3}, "sites": [["Hf", "2e", 0, 0, 0.241], ["I", "3f", 0.3379, 0, 0], ["Br", "3g", 0.6993, 0, 0.5]], "relaxed_in": "r²SCAN+rVV10", "starting_structure": "a guess, made by putting other elements into another crystal's structure, and relaxing or resizing it with learned potentials"}, "ground_state": {"method": "r²SCAN+rVV10", "program": "dft", "energy_above_hull_meV_per_atom": 9, "magnetic_order": "none"}, "notes_on_the_results": {"notes": ["By Löwdin's projections, Br's p orbital along the axis of Vzz holds 1.85 electrons, and the two across it 1.74 each on average. These counts move charge from anions to cations, so they compare only between sites with like neighbours, and to about 0.03 electron. In our tests an imbalance of under 0.2 electron followed the gradient poorly.", "Where the asymmetry is near 1, Vzz's sign and axis say little.", "The remaining notes are on the crystal's structure and ground state.", "In r²SCAN+rVV10, a gap as narrow as this crystal's is often half the real one, or less."]}, "run_times": {"this_property": ["r²SCAN+rVV10 single point with electric field gradients (8 atoms, 392 k-points): 40 s on 4 vCPUs (Intel Xeon).", "r²SCAN+rVV10 single point (8 atoms, 392 k-points): 61 s on 4 vCPUs (Intel Xeon).", "Together these used 6.7 vCPU-minutes."]}}